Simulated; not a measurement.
{"formula": "Ba3AlP3", "space_group": "Cmce", "property": "Seebeck coefficient against doping and temperature", "of": {"carriers": "holes"}, "method": {"name": "Boltzmann equation at a constant relaxation time, on HSE06's bands with spin–orbit coupling, as our own script fitted them to its levels and r²SCAN's", "program": "The DFT code and BoltzTraP2 26.3.1", "known_error": "In our tests on 16 doped crystals with gaps under 1 eV in r²SCAN, it missed 66 measured coefficients by 20 μV/K in the median, and nine in ten by under 70. Our checks add no k-points between the lines that a note describes, so a value can occasionally be off by several times what they show, above all where many bands cross near an edge, as in a supercell."}, "notes": ["Each mass is that of one parabolic band with as many holes and the same conductivity or Seebeck coefficient.", "The values without an axis are for grains of all orientations side by side.", "While one sign of carrier conducts, the coefficient depends on how the relaxation time changes with energy, and not on its length. The second set of values has scattering in proportion to the density of states, which in doped crystals missed measurements by more, nearly always falling short, and sometimes had the wrong sign.", "The highest power factor is sought among the dopings of 10¹⁷ to 10²¹ per cm³ that give the coefficient the carriers' own sign, and leave the Fermi level within 0.5 eV of the gap.", "Doping only moves the Fermi level in the static crystal's bands, which is crude at 10²¹ per cm³. Phonon drag and polarons are left out, and whether the crystal can be so doped or so heated isn't calculated."], "caution": "The crystal's structure or ground state is in some doubt; see the notes after the results.", "structure": {"cell": {"a": 19.324, "b": 6.753, "c": 12.98}, "sites": [["Ba", "8f", 0, 0.1619, 0.1561], ["Ba", "16g", 0.1759, 0.1831, 0.8699], ["Al", "8d", 0.4183, 0, 0], ["P", "8f", 0, 0.2032, 0.4081], ["P", "16g", 0.155, 0.1849, 0.6172]], "relaxed_in": "r²SCAN+rVV10", "starting_structure": "a measured one from the Crystallography Open Database"}, "values": {"net_doping_per_cm3": [1e+18, 1e+19, 1e+20, 1e+21], "seebeck_coefficient_microvolt_per_K": {"300 K": [574, 378, 192, 55], "600 K": [666, 468, 273, 104], "900 K": [712, 522, 325, 143]}, "seebeck_coefficient_with_scattering_by_density_of_states_microvolt_per_K": {"300 K": [493, 299, 131, 7], "600 K": [598, 400, 208, 45], "900 K": [625, 457, 261, 81]}, "seebeck_coefficient_by_axis_microvolt_per_K": {"a": {"300 K": [554, 358, 175, 52], "600 K": [661, 463, 271, 117], "900 K": [724, 550, 356, 196]}, "b": {"300 K": [582, 386, 198, 54], "600 K": [667, 469, 273, 93], "900 K": [706, 513, 315, 125]}, "c": {"300 K": [567, 371, 186, 56], "600 K": [666, 468, 274, 118], "900 K": [718, 530, 334, 157]}}, "conductivity_over_relaxation_time_1e18_per_ohm_m_s": {"300 K": [0.028, 0.28, 2.7, 18], "600 K": [0.022, 0.22, 2.1, 16], "900 K": [0.016, 0.16, 1.6, 13]}, "conductivity_over_relaxation_time_by_axis_1e18_per_ohm_m_s": {"a": {"300 K": [0.0055, 0.054, 0.49, 3.0], "600 K": [0.0038, 0.037, 0.36, 2.6], "900 K": [0.003, 0.029, 0.29, 2.4]}, "b": {"300 K": [0.045, 0.44, 4.4, 32], "600 K": [0.036, 0.36, 3.5, 26], "900 K": [0.027, 0.26, 2.6, 20]}, "c": {"300 K": [0.035, 0.34, 3.2, 19], "600 K": [0.026, 0.25, 2.4, 18], "900 K": [0.02, 0.2, 1.9, 16]}}, "undoped_seebeck_coefficient_microvolt_per_K": {"600 K": -250, "900 K": -234}, "undoped_seebeck_coefficient_with_scattering_by_density_of_states_microvolt_per_K": {"600 K": -866, "900 K": -622}, "undoped_seebeck_coefficient_by_axis_microvolt_per_K": {"a": {"600 K": -858, "900 K": -577}, "b": {"600 K": 206, "900 K": 3}, "c": {"600 K": -409, "900 K": -321}}, "undoped_conductivity_over_relaxation_time_1e18_per_ohm_m_s": {"600 K": 1.8e-05, "900 K": 0.0022}, "undoped_conductivity_over_relaxation_time_by_axis_1e18_per_ohm_m_s": {"a": {"600 K": 8.6e-06, "900 K": 0.00098}, "b": {"600 K": 2.1e-05, "900 K": 0.0026}, "c": {"600 K": 2.6e-05, "900 K": 0.0031}}, "undoped_carriers_of_each_sign_per_cm3": {"600 K": 320000000000000.0, "900 K": 4.7e+16}, "fermi_level_below_the_valence_band_top_eV": {"300 K": [-0.1, -0.04, 0.03, 0.16], "600 K": [-0.27, -0.15, -0.03, 0.14], "900 K": [-0.47, -0.29, -0.11, 0.1]}, "conductivity_mass_in_electron_masses": {"300 K": [1.0, 1.0, 1.0, 1.6], "600 K": [1.3, 1.3, 1.4, 1.8], "900 K": [1.7, 1.7, 1.8, 2.2]}, "seebeck_mass_in_electron_masses": {"300 K": [1.9, 1.9, 1.9, 1.9], "600 K": [1.9, 1.9, 1.9, 1.9], "900 K": [1.9, 1.9, 1.9, 1.9]}, "highest_power_factor_over_relaxation_time_1e10_W_per_m_K2_s": {"300 K": 10, "600 K": 20, "900 K": 27}, "doping_at_that_power_factor_per_cm3": {"300 K": 2e+20, "600 K": 4e+20, "900 K": 6e+20}, "seebeck_coefficient_at_that_power_factor_microvolt_per_K": {"300 K": 158, "600 K": 168, "900 K": 176}, "gap_of_these_bands_eV": 1.31}, "ground_state": {"method": "r²SCAN+rVV10", "program": "dft", "energy_above_hull_meV_per_atom": 0, "magnetic_order": "none"}, "notes_on_the_results": {"notes": ["The bands are r²SCAN's, corrected by a fit to HSE06's own levels at 34 k-points. Near the edges the fit misses a point that is left out of it by about 4 meV, on average.", "The bands have a gap of 1.31 eV, against a gap of 0.94 eV in r²SCAN with spin–orbit coupling.", "The sums count the calculated bands' states within 1.2 eV of the band edges, with BoltzTraP2's limit on the Fermi function's argument (fd._FD_XMAX) set to 60. For the second set, our script finds the mean squared velocity at each energy in bins of 0.005 meV, on up to eight randomly shifted k-meshes.", "BoltzTraP2 interpolated the bands from 414 k-points that symmetry leaves distinct, and misses further points near the edges by about 1 meV. The crystal's lattice planes lie up to 13.0 Å apart, so each k-point near a band edge was put on a line of 16 across the zone, at right angles to those planes. As a check, the sums were repeated with lines of half as many, and with a Fourier series that is smoother from one line to the next, each time with other random shifts. That changes the given tables of Seebeck coefficients and conductivities by 2% or less, with a coefficient's size taken as at least 86 μV/K and at most 500.", "At 900 K and light doping, the undoped crystal's own electrons and holes shrink the second set's values. Those values then hang on the gap.", "The undoped values hang on the gap, and the coefficient above all on the assumption that electrons and holes have the same relaxation time. At 600 and 900 K they hold only for a perfect crystal, since a real one's defects can outnumber so few carriers. At 300 K so few carriers cross the gap that they aren't given.", "The remaining notes are on the crystal's structure and ground state.", "At its size, the gap in r²SCAN+rVV10 is typically 20 to 40% too narrow, by our tests, and can be under half the real one."]}, "run_times": {"this_property": ["r²SCAN single point (28 atoms, 12 k-points): 23 s on 4 vCPUs (Intel Xeon).", "r²SCAN single point (28 atoms, 48 k-points): 13 s on 16 vCPUs (AMD EPYC).", "r²SCAN single point with band energies, 2 runs (28 atoms, 45 k-points): 12 s (bands at 8 k-points) and 23 s (bands at 49 k-points) on 16 vCPUs (AMD EPYC).", "r²SCAN+SOC single point with band energies, 4 runs (28 atoms, 45 k-points): from 28 s (bands at 4 k-points) to 1.9 min (bands at 61 k-points) on 16 vCPUs (AMD EPYC), summing to 4.7 min.", "Gaussian-process model of a hybrid's correction to the bands, 3 runs: 1 to 2 s each on 4 vCPUs (AMD EPYC), summing to 4 s.", "HSE06+SOC single point with band energies, 4 runs (28 atoms, 6 k-points, light settings): from 2.1 min (bands at 6 k-points) to 3.0 min (bands at 9 k-points) on 32 vCPUs (AMD EPYC), summing to 10 min.", "r²SCAN+SOC single point with band energies, 5 runs (28 atoms, 45 k-points): from 4.7 min to 5.8 min (both of those: bands at 65 k-points) on 16 vCPUs (Intel Xeon), summing to 26 min.", "BoltzTraP2, band interpolation and Boltzmann transport, 3 runs (28 atoms, 23 bands): from 10 s (215 irreducible k-points) to 11 s (414 irreducible k-points) on 4 vCPUs (Intel Xeon), summing to 32 s.", "Together these used 14 vCPU-hours."]}}